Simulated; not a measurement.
{"film": "amorphous In–Zn oxide (In:Zn = 1:3)", "defect": "one added H", "method": "Plane-wave PAW DFT in VASP 6.6.1, with the potentials In_d, Ga_d_GW, Zn, O and H, at 450 eV, in a periodic amorphous cell of about 72 metal atoms, made self-consistent at the one k-point (¼, ¼, ¼). Each run begins with a rough one in PBEsol, which in a charged cell gives a BRMIX warning, as it starts from neutral atoms. Every run is a single point at a structure that r²SCAN relaxed in our DFT code, in a cell that a learned potential had quenched. A defect's structure is a minimum from a search about one site. It needn't be the lowest there, nor its charge the stable one. The cell has one defect for about 100 O, and a uniform background cancels any charge. Its O are matched to the perfect film's by the least movement, which also names any vacant site, and a distance from the defect is from the nearest of that site and its H. r²SCAN and LAK are meta-GGAs, and HSE06 is a screened hybrid. A quadrupole coupling, as NMR sees it, is C_Q = eQV_zz/h, where V_zz is the largest principal value in size of the electric field gradient at the nucleus, with the atoms at rest and no spin. η is that tensor's asymmetry, from 0 to 1, and near 1 the sign of C_Q means little. Q is 2.85783 for ²H, −25.58 for ¹⁷O, 772 for ¹¹⁵In, 107 for ⁷¹Ga and 122 for ⁶⁷Zn, in mb (Pyykkö, Mol. Phys. 116, 1328, 2018), the last good to 8%. The cores are frozen, so their polarisation is left out. The atoms described are any H, any hydroxyl's O, the nearest metal to any H on metal and, where electrons are trapped, the nearby metal or pair of metals whose spheres gain most s electrons in r²SCAN. Beside an H, those must also match the metals that hold the electrons in our DFT code. If that leaves no O or no metal, the most changed one is added, which is that within 4 Å whose 1s level the defect moves most, up or down. In, Ga and Zn count as bonded to O within 2.65, 2.35 and 2.5 Å, and to H within 2.45, 2.2 and 2.25, and H to O within 1.3.", "film's_making": "The film is modelled by 7 cubic, periodic and stoichiometric cells of 153 atoms, with no surface and no hydrogen of their own. A learned potential cooled each from a melt, at 30 K/ps from 1,900 to 700 K, at no pressure. Most compositions were cooled more slowly, but those like this one then tend to crystallise. 3 more of this film's cells were dropped for beginning to crystallise. r²SCAN relaxed the cells to zero pressure, though a cube keeps a shear stress of about 1 GPa, and aged them: it put a vacancy (neutral, and +2) or a proton at each O, or a hydride beside each metal atom, relaxed, undid that and relaxed again, and kept any form that was over 0.04 eV lower with no O–O or metal–metal bond. A wider search can still find lower ones. A sputtered or ALD film isn't made so, and its structure may differ.", "known_errors": "Against PySCF's r²SCAN with all electrons in 11 small molecules, the gradients at In, Ga and Zn were on average 10 to 12% too small with the usual potentials, and 2 to 4% with semicore ones, which free the next s and p shells. With either they were about 4% too small at O, and 3% too large at H. In four cells of amorphous InGaZnO₄, semicore potentials raised In's by 10%, Ga's by 9% and Zn's by 4%. No value here is corrected for that. In five defects' cells with the usual potentials, a cutoff of 600 eV or four k-points moved an element's in r²SCAN by under 1% on average. No larger cell was tried, and no second code has repeated a film.", "lab_check": "Against seven measured couplings of Zn, Ga and O in crystalline oxides and hydroxides, r²SCAN's median miss was 20%, which misses our bar of 15%, LAK's 20% and HSE06's 18%. r²SCAN's were 20 to 26% too small at three Ga, 43% at the one Zn, and up to 17% too large at three O. With semicore potentials, which we tried afterwards, its median miss was 18%. We found none at In or H, or in a film.", "series": "Quadrupole couplings: added H atoms in amorphous In–Zn oxide (In:Zn = 1:3)", "cell": {"name": "cell 4, site 144", "atoms_with_no_defect": "In18 Zn54 O81", "side_Å": 12.36, "film's_density_g/cm³": 6.03}, "charge": "−1", "hydrogen_is": "H on metal", "atoms_within_4_Å_of_the_defect_or_described_below,_by_their_numbers_in_this_cell,_xyz_in_Å": "H 153: 0.00 0.00 0.00; Zn 60: 1.58 -0.26 -0.55; In 13: -0.76 -0.54 1.62; O 144: 0.89 0.98 -2.02; O 109: 0.71 -2.24 0.87; Zn 28: -0.06 2.37 -1.03; O 138: -1.76 1.99 -0.07; O 134: 0.32 1.26 2.35; Zn 32: -0.31 -0.26 -2.79; O 103: -2.29 -1.73 0.60; O 88: -2.12 -0.67 -2.20; O 82: 3.13 0.76 0.02; Zn 58: -2.76 0.99 -1.40; O 150: 2.56 -1.85 -1.28; O 126: 1.14 3.34 0.20; Zn 64: -0.30 -3.61 -0.09; Zn 50: -2.48 -2.34 -1.37; O 87: -2.37 0.51 2.82; O 92: 0.42 -1.93 -3.26; Zn 70: -3.27 1.40 1.40; O 84: -0.54 -1.68 3.48", "about_this_form": ["This form came from a search for H on metal, which usually isn't the lowest at this charge: in r²SCAN a hydroxyl beside a metal–metal bond is often lower."], "nuclei": [{"nucleus": "²H of atom 153", "is": "an H on metal", "neighbours_(and_how_many_O_each_metal_has)": "Zn at 1.69 Å (3 O), In at 1.87 Å (5 O); nearest O at 2.41 and 2.51 Å", "C_Q_MHz": {"r²SCAN": 0.06, "LAK": 0.062, "HSE06": 0.062}, "η": {"r²SCAN": 0.39, "LAK": 0.4, "HSE06": 0.38}}, {"nucleus": "¹⁷O of atom 109", "is": "the most changed O within 4 Å", "neighbours_(and_how_many_O_each_metal_has)": "Zn at 1.96 Å (4 O), Zn at 2.08 Å (4 O), In at 2.12 Å (6 O), In at 2.37 Å (5 O)", "from_the_defect_Å": 2.51, "in_the_perfect_film": "Zn at 2.01 Å (4 O), Zn at 2.03 Å (4 O), In at 2.18 Å (5 O), In at 2.29 Å (6 O)", "moved_from_there_Å": 0.62, "in_the_perfect_film_in_r²SCAN": {"C_Q_MHz": 3.39, "η": 0.83}, "C_Q_MHz": {"r²SCAN": 2.66, "LAK": 2.6, "HSE06": 2.75}, "η": {"r²SCAN": 0.75, "LAK": 0.67, "HSE06": 0.86}}, {"nucleus": "⁶⁷Zn of atom 60", "is": "the nearest metal to an H on metal", "neighbours": "O at 1.95, 2.00 and 2.05 Å; H at 1.69 Å; nearest metal Zn at 2.93 Å", "from_the_defect_Å": 1.69, "in_the_perfect_film": "O at 1.94, 1.99, 2.01 and 2.02 Å; nearest metal Zn at 2.98 Å", "moved_from_there_Å": 0.16, "in_the_perfect_film_in_r²SCAN": {"C_Q_MHz": 16.2, "η": 0.89}, "C_Q_MHz": {"r²SCAN": 16.1, "LAK": 16.4, "HSE06": 16.2}, "η": {"r²SCAN": 0.83, "LAK": 0.87, "HSE06": 0.89}}], "other_atoms_within_4_Å": {"columns": "the atom (and its neighbours), its distance from the defect in Å, C_Q in MHz in the perfect film in r²SCAN, the same here in r²SCAN, LAK and HSE06, and η here in r²SCAN", "rows": ["In 13 (5 O and 1 H, was 5 O) 1.87 -158 202 202 214 0.54", "O 144 (Zn4) 2.41 1.67 -1.23 -1.24 -1.25 0.66", "Zn 28 (4 O) 2.59 16.1 18.5 18.9 18.8 0.32", "O 138 (Zn4) 2.66 2.69 3.25 3.05 3.38 0.35", "O 134 (InZn3, was InZn2) 2.68 -3.69 -1.91 -1.74 -2.06 0.89", "Zn 32 (4 O) 2.82 23.7 25.1 25.5 25.9 0.45", "O 103 (In2Zn2, was In2Zn) 2.93 4.23 4.20 3.96 4.38 0.53", "O 88 (InZn3) 3.13 -1.41 -1.46 -1.40 1.50 0.97", "O 82 (In2Zn) 3.23 3.58 3.30 2.94 3.58 0.19", "Zn 58 (4 O) 3.25 -17.9 -18.3 -18.6 -19.2 0.67", "O 150 (In2Zn2) 3.41 2.13 2.13 2.03 2.28 0.82", "O 126 (In2Zn2) 3.54 -2.25 -2.04 -2.01 -1.99 0.43", "Zn 64 (4 O) 3.63 -16.4 -26.6 -27.0 -28.1 0.77", "Zn 50 (4 O) 3.67 24.1 -20.9 -21.1 -21.6 0.72", "O 87 (InZn3) 3.72 -2.17 -2.55 -2.42 -2.62 0.70", "O 92 (Zn3) 3.81 2.16 -2.57 -2.39 -2.64 0.85", "Zn 70 (4 O) 3.82 35.2 33.0 33.4 33.5 0.27", "O 84 (InZn3) 3.90 1.28 1.58 1.49 1.70 0.53"]}, "run_times": ["r²SCAN ground state, with core levels and field gradients, in VASP, 2 runs (153 to 154 atoms): 417 to 559 s each on 16 vCPUs (AMD EPYC, Intel Xeon).", "LAK ground state, with core levels and field gradients, in VASP (154 atoms): 503 s on 16 vCPUs (AMD EPYC).", "HSE06 ground state, with core levels and field gradients, in VASP (154 atoms): 2,770 s on 16 vCPUs (AMD EPYC)."]}